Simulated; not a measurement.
{"formula": "Ce2AcUO8", "space_group": "Pmmm", "property": "electric field gradients and quadrupole couplings", "method": {"name": "r²SCAN+U (U = 1 eV on Ce and 1 eV on uranium)", "program": "dft", "known_error": "In our tests on 74 crystals, none a known magnet or with a U, 83 quadrupole couplings lay typically 10% from the measured ones, but small ones can be far off, and in four salts with nearly degenerate d orbitals Fe's Mössbauer splittings were mostly 1.6 to 3 times too large."}, "notes": ["The gradients are for atoms at rest. Vzz is the tensor's principal value of largest size. A coupling is the size of eQVzz/h, for the isotope's tabulated quadrupole moment Q (Stone, IAEA, INDC(NDS)-0833, 2021). A site's number counts its element's sites in the structure's order.", "Spin–orbit coupling is left out, which can move the gradients at and beside Ce and U. In our tests it moved some heavy elements' by next to nothing, and Bi's in Bi₂Se₃ by over half.", "We haven't compared a gradient at Ac with measurement, so the known error doesn't cover it.", "The gradients are those of the magnetic state, whose order, uneven filling of the orbitals or slight distortion can give a site a gradient or an asymmetry that the structure's symmetry forbids. Where it makes a site's atoms differ, the largest is given. An NQR line leaves out the hyperfine field of that order, which would split it.", "The remaining notes are on the crystal's structure and ground state.", "The ground state's moments on uranium are the spins alone, without the orbital moments that spin–orbit coupling brings. The real moments on uranium, and their order, may be quite different, or they may vanish.", "In our tests on UO₂, CeO₂ and CeF₃, the gap in r²SCAN+U was about 1 to 3 eV too narrow (against the measured gaps in Chen and Kaltsoyannis, J. Phys. Chem. C 126, 11426, 2022; Lukens et al., Chemical Science, 2023; and Itoh et al., Journal of Luminescence, 2009).", "With spin–orbit coupling a gap in r²SCAN+U is usually too narrow, so it needn't be nearer the real one than the gap without.", "r²SCAN+U can choose the wrong magnetic order, or give one to a crystal that really has none."], "caution": "Some of these results are doubtful; see the notes after them.", "structure": {"cell": {"a": 4.041, "b": 5.512, "c": 7.615}, "sites": [["Ce", "2q", 0, 0, 0.2553], ["Ac", "1f", 0.5, 0.5, 0], ["U", "1h", 0.5, 0.5, 0.5], ["O", "2m", 0, 0.2286, 0], ["O", "2n", 0, 0.2613, 0.5], ["O", "4v", 0.5, 0.2472, 0.2788]], "relaxed_in": "r²SCAN+U (U = 1 eV on Ce and 1 eV on uranium)", "starting_structure": "a calculated one from the Alexandria database"}, "values": {"sites": {"Ce": {"Vzz_1e21_V_per_m2": null}, "Ac": {"Vzz_1e21_V_per_m2": -2.36, "asymmetry": 0.85}, "U": {"Vzz_1e21_V_per_m2": null}, "O1": {"Vzz_1e21_V_per_m2": 1.77, "asymmetry": 0.22, "Vzz_axis": "along c", "isotope": "17O", "quadrupole_coupling_size_MHz": 1.09, "highest_NQR_line_MHz": 0.325}, "O2": {"Vzz_1e21_V_per_m2": -1.21, "asymmetry": 0.05, "Vzz_axis": "along a", "isotope": "17O", "quadrupole_coupling_size_MHz": 0.75, "highest_NQR_line_MHz": 0.225}, "O3": {"Vzz_1e21_V_per_m2": -1.79, "asymmetry": 0.46, "Vzz_axis": "at 79° to its shortest bond (to U)", "isotope": "17O", "quadrupole_coupling_size_MHz": 1.11, "highest_NQR_line_MHz": 0.321}}}, "ground_state": {"method": "r²SCAN+U", "program": "dft", "energy_above_hull_meV_per_atom": 49, "magnetic_order": "antiferromagnetic"}, "notes_on_the_results": {"notes": ["In 10²¹ V/m², Vzz comes out as −10.2 (asymmetry 0.47) at Ce and +34.6 (asymmetry 0.83) at U. That isn't given as a value, since the f shell may be partly filled, and this calculation can't be relied on for which of its orbitals are filled.", "By Löwdin's projections, O1's p orbital along the axis of Vzz holds 1.57 electrons, and the two across it 1.62 each on average; O2's p orbital along the axis of Vzz holds 1.62 electrons, and the two across it 1.59 each on average; O3's p orbital along the axis of Vzz holds 1.63 electrons, and the two across it 1.58 each on average. These counts move charge from anions to cations, so they compare only between sites with like neighbours, and to about 0.03 electron. In our tests an imbalance of under 0.2 electron followed the gradient poorly.", "Where the asymmetry is near 1, Vzz's sign and axis say little.", "The remaining notes are on the crystal's structure and ground state.", "The electrons with a U may settle in several states, and this is the lowest that a search found in this cell."]}, "run_times": {"this_property": ["r²SCAN+U single point with electric field gradients (24 atoms, 128 k-points, spin-polarised): 87 s on 16 vCPUs (Intel Xeon).", "r²SCAN+U single point (24 atoms, 128 k-points, spin-polarised): 96 s on 16 vCPUs (Intel Xeon).", "Together these used 49 vCPU-minutes."]}}